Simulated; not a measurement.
{"formula": "Sc6OsO12", "space_group": "R-3", "property": "relaxed structure and formation energy", "method": {"name": "r²SCAN", "program": "dft", "known_error": "On oxides and halides in our tests, it missed measured formation enthalpies by 0.07 eV per atom and volumes by 1% on average. Its competing phases and elements may have used any of our builds. Put on one zero, their energies agreed within 0.13 meV per atom in nine of ten, but about one magnetic run in fifty ended in another state."}, "notes": ["A learned potential took the relaxation's first steps, and DFT finished it. No distortion of lower symmetry was looked for, except any that an order of spins or orbitals brings, so the crystal may be unstable against one.", "The values with spin–orbit coupling rest on a further run, with no atom moved and the spins started along c. All the others leave it out.", "The hull is built from a list of measured and predicted phases of these elements, in the same method. Most of those were relaxed by a learned potential and then loosely by DFT, which in a few left the potential's cell as it was.", "In our tests the cohesive energies of 22 transition metals missed by 0.4 eV per atom on average, and a compound carries its elements' errors in proportion.", "A label such as O1 counts that element's sites, in the structure's order.", "The formation energy is relative to hcp Sc (ferromagnetic in r²SCAN, unlike the real metal; the moments lower that metal by about 40 meV per Sc atom), hcp Os and O₂ molecules.", "Our list of phases has no other structure of this formula, so none was compared.", "Its gap is called direct or indirect in the zone of the magnetic cell, which is twice as large as the crystal's primitive cell and folds its bands.", "The magnetic orders were compared without spin–orbit coupling, which is strong on Os, and can change which is lowest.", "r²SCAN can choose the wrong magnetic order, or give one to a crystal that really has none."], "caution": "Some of these results are doubtful; see the notes after them.", "structure": {"cell": {"a": 9.242, "c": 8.714}, "sites": [["Sc", "18f", 0.0337, 0.2494, 0.6401], ["Os", "3a", 0, 0, 0], ["O", "18f", 0.0255, 0.1864, 0.8814], ["O", "18f", 0.0247, 0.2174, 0.3948]], "relaxed_in": "r²SCAN", "before_relaxation": {"source": "a calculated one from the Alexandria database", "space_group": "R-3", "cell": {"a": 9.332, "c": 8.789}, "sites": [["Sc", "18f", 0.0321, 0.2481, 0.6395], ["Os", "3a", 0, 0, 0], ["O", "18f", 0.0218, 0.1852, 0.8804], ["O", "18f", 0.024, 0.2166, 0.3945]]}}, "values": {"formation_energy_eV_per_atom": -3.269, "energy_above_hull_meV_per_atom": 0, "cohesive_energy_eV_per_atom": 6.76, "band_gap_eV": 0.24, "gap_is_direct": false, "least_direct_gap_eV": 0.29, "density_g_per_cm3": 5.04, "volume_Å3_per_atom": 11.31, "magnetic_order": "antiferromagnetic", "kind_of_order_is_decided_in_this_method": true, "net_moment_μB_per_formula_unit": 0.0, "formation_energy_with_spin_orbit_eV_per_atom": -3.272, "band_gap_with_spin_orbit_eV": 0.28, "dimensions_of_bonding": 3, "is_polar": false, "nearest_neighbours_Å": {"Os–O": 1.92, "Sc–O": 2.03}, "neighbours": {"Sc": "7 O (6 at 2.03 to 2.21 and 1 at 2.68 Å)", "Os": "6 O at 1.92 Å [OsO₆ octahedron, angles 86 to 94°]", "O1": "1 Os at 1.92 Å and 3 Sc (1 at 2.17, 1 at 2.21 and 1 at 2.68 Å)", "O2": "4 Sc at 2.03 to 2.15 Å"}, "shortest_distances_of_other_pairs_Å": {"Sc–Sc": 3.26, "Sc–Os": 3.45}, "lowest_mixture_of_other_formulas": [{"formula": "Sc2O3", "space_group": "Ia-3", "share_of_atoms": 0.789, "formation_energy_eV_per_atom": -3.857, "structure_is_from": "the Materials Project"}, {"formula": "Os2O5", "space_group": "C2/c", "share_of_atoms": 0.123, "formation_energy_eV_per_atom": -1.088, "structure_is_from": "OQMD"}, {"formula": "OsO4", "space_group": "C2/c", "share_of_atoms": 0.088, "formation_energy_eV_per_atom": -1.023, "structure_is_from": "the Materials Project"}], "energy_above_that_mixture_meV_per_atom": 0}, "notes_on_the_results": {"notes": ["Through its 7 O, Sc shares edges with 8 Sc and 1 Os, and corners with 2 Sc and 1 Os. Through its 6 O, Os shares edges with 6 Sc, and corners with 6 Sc.", "The relaxed crystal is itself among the listed phases, one from Alexandria.", "In its magnetic order, a distortion strains the crystal by up to 0.9% and shifts atoms by up to 0.05 Å, which is averaged out in the structure that is given. Before that averaging, Os has 6 O (2 at 1.89, 2 at 1.91 and 2 at 1.96 Å).", "Spin–orbit coupling changes the gap by at most a third, and on average narrows the direct gaps by under a third of the least one, so the bands are taken not to be inverted by it. Its band edges weren't searched for again with spin–orbit coupling, so its gap with that may be too wide.", "Without a U, the gap in r²SCAN of a compound with moments on an open d shell can be several times too narrow."]}, "run_times": {"relaxation_and_ground_state": ["The learned potential PET-MAD, first guess at the structure, which DFT may not use (19 atoms): 11 s on 4 vCPUs (Intel Xeon).", "r²SCAN single point, 11 runs: from 7 s (19 atoms, 4×4×4 k-mesh, spin-polarised, light settings) to 1.8 min (38 atoms, 64 k-points, spin-polarised, light settings) on 4 vCPUs, summing to 5.8 min.", "r²SCAN single point, 5 runs (spin-polarised): from 20 s (38 atoms, 64 k-points, light settings) to 1.7 min (76 atoms, 64 k-points) on 16 vCPUs, summing to 4.6 min.", "r²SCAN single point, 2 runs (38 atoms, 128 k-points, spin-polarised): 4 s each on one H100 GPU.", "r²SCAN relaxation (19 atoms, 160 k-points, spin-polarised, 5 steps): 26 s on 4 vCPUs (Intel Xeon 6975P-C).", "r²SCAN relaxation, 4 runs (spin-polarised): from 70 s (19 atoms, 210 k-points, 9 steps) to 5.3 min (76 atoms, 54 k-points, 11 steps) on 16 vCPUs, summing to 11 min.", "r²SCAN relaxation (19 atoms, 210 k-points, spin-polarised, 2 steps): 4 s on one H100 GPU.", "r²SCAN single point with band energies (38 atoms, 128 k-points, bands at 174 k-points, spin-polarised): 6 s on one H100 GPU.", "r²SCAN single point with band energies, 2 runs (38 atoms, spin-polarised): 20 s (32 k-points, bands at 13 k-points) and 50 s (128 k-points, bands at 30 k-points) on 16 vCPUs (AMD EPYC).", "r²SCAN+SOC single point with band energies (38 atoms, 32 k-points, bands at 13 k-points): 4.6 min on 16 vCPUs (Intel Xeon).", "Together these used 6.2 vCPU-hours and 19 s of an H100."]}}